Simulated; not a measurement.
{"reaction": "Fe(CO)4(OH2) → Fe(CO)4 + H2O", "what": "Loss of OH2 from aquatetracarbonyliron as a neutral molecule, in the gas", "ligands": {"CO": "carbonyl", "OH2": "aqua"}, "about": "Each species is calculated as one uncharged molecule in vacuum, in its lowest form found, whatever its form in a real solid, liquid or vapour. Molecules are chosen to fill series, and some have never been made.", "series": ["Loss of L from Fe(CO)4L as a neutral molecule, in the gas"], "method": {"program": "The DFT code, in Gaussian basis sets, with all electrons and scalar relativity (X2C).", "structures": "Shapes, conformers and spins were searched with the learned potential OrbMol-v2. The lowest few of each spin were then relaxed in PBE0-D3(BJ), which also gave the harmonic vibrations. That used x2c-TZVPPall on C and H, and the energies' basis on other atoms.", "energies": "Single points on those structures, each with a search for lower electronic states, in x2c-TZVPPall (quadruple zeta from K on) with added diffuse functions, and with no counterpoise correction. Open shells are unrestricted, and so is a singlet where that lowers it. Each species has the spin that is lowest in ωB97M-V, which is the main method. ωB97M(2) is a double hybrid. Its second-order term can fail badly for a partly filled d shell, above all in the first row.", "CCSD(T)": "On restricted Hartree–Fock orbitals, in x2c-TZVPPall, plus MP2's change on going to x2c-QZVPPall with added diffuse functions. Hf to Hg instead have cc-pwCVTZ-PP and cc-pwCVQZ-PP, with core potentials. The valence is correlated, with any shells just under it, and the rest is frozen. It isn't extrapolated to a complete basis.", "thermal_terms": "An ideal gas at 1 bar, of rigid rotors with PBE0-D3(BJ)'s unscaled harmonic vibrations. The entropy of modes under about 100 cm⁻¹ is damped by Grimme's formula. Only one conformer counts, so entropies and free energies of floppy molecules are rough. All the methods share these terms, and the spin–orbit shift.", "charges_and_bond_orders": "Intrinsic charges and spin populations come from the DFT code's own form of intrinsic atomic orbitals, and bond orders are Wiberg–Mayer indices in similar orbitals.", "spin_orbit_coupling": "Only degenerate radicals' first-order lowering is counted, from their PBE0 orbitals, or for a free atom from the DFT code's built-in PBE atom."}, "check_against_measurements": "On 25 measured binding enthalpies of neutral ligands (mostly CO on transition metals, and amines and ethers on group 13), ωB97M-V is off by a mean of 13 kJ/mol (12%), and misses the marks that were set beforehand. Its changes between like molecules are 52% off, and 23 of the 27 clear ones have the right sign. The other methods' mean errors are PBE0-D3(BJ) 14% (a miss), r²SCAN-D4 17% (a miss), ωB97M(2) 27% (a miss), CCSD(T) 9.9% on 18. CCSD(T)'s leaves out 2 cases with a free Cu atom or opposed spins, withheld by a rule made after this check showed that such values can be far off.", "check_of_the_search": "Of 139 random reactions that were searched again, with 2.5 times the effort and other random starts, 0 of 263 species and 2 of 32 saddles came out over 4 kJ/mol lower. The largest fall in a barrier was 41 kJ/mol (13%). The reaction enthalpies moved by a mean of 0.1 kJ/mol (0.04%). That leaves out 1 whose repeat hadn't ended.", "doubts": ["Some of these results are doubtful; see the notes after them."], "products_less_reactants": {"enthalpy_at_298_K_kJ_per_mol": {"ωB97M-V": 36.4, "PBE0-D3(BJ)": 31.3, "r²SCAN-D4": 51.3, "ωB97M(2)": 106.6, "CCSD(T)": 69.6}, "agreement": "The 5 values agree on its sign. They span 75 kJ/mol, or 207% of ωB97M-V's.", "its_parts_kJ_per_mol": {"ωB97M-V electronic energy": 46.9, "spin–orbit shift": 0.0, "PBE0-D3(BJ) zero-point energy": -14.9, "heating to 298 K": 4.3}, "PBE0-D3(BJ)_entropy_at_298_K_J_per_mol_K": 154, "ωB97M-V_Gibbs_energy_at_1_bar_kJ_per_mol": {"298 K": -10, "500 K": -41, "700 K": -71}, "D3(BJ)_dispersion's_part_of_PBE0's_value_kJ_per_mol": 8.5}, "the_broken_bond_in_PBE0-D3(BJ)": {"ligand": "OH2", "distances_Å": {"Fe–O": 2.102}, "bond_order": 0.22, "relaxed_force_constant_N_per_m": 95, "ligand's_intrinsic_charge_e": 0.15, "ligand's_Bader_charge_e": 0.09, "electronic_energy_to_part_the_unrelaxed_fragments_kJ_per_mol": 113, "their_relaxation_afterwards_kJ_per_mol": {"the rest": -71, "the ligand": 0}}, "ceilings_on_the_rate": {"method": "A rough ceiling, as no path was searched: the equilibrium constant, times the rate at which the two products would rejoin if every collision of hard spheres 5 Å across did so, and at most kT/h. A barrier to rejoining, a change of spin or the need to line up makes the real rate lower, perhaps by powers of ten. It's the forward rate alone, in the high-pressure limit, so a small molecule at a reactor's pressure can be far slower, and a surface far faster. The rates aren't checked against measurements, and an error of 10 kJ/mol changes one 8-fold at 300 °C. The methods share their entropies, whose error can be tenfold too, and isn't in the spread.", "200 °C": {"log10_of_the_rate_per_s": {"ωB97M-V": 13.0, "PBE0-D3(BJ)": 13.0, "r²SCAN-D4": 12.4, "ωB97M(2)": 6.3, "CCSD(T)": 10.4}, "spread_across_methods_in_powers_of_ten": 6.7, "at the cap that kT/h sets": ["ωB97M-V", "PBE0-D3(BJ)"]}, "300 °C": {"log10_of_the_rate_per_s": {"ωB97M-V": 13.1, "PBE0-D3(BJ)": 13.1, "r²SCAN-D4": 13.1, "ωB97M(2)": 8.3, "CCSD(T)": 11.6}, "spread_across_methods_in_powers_of_ten": 4.8, "at the cap that kT/h sets": ["ωB97M-V", "PBE0-D3(BJ)", "r²SCAN-D4"]}, "400 °C": {"log10_of_the_rate_per_s": {"ωB97M-V": 13.1, "PBE0-D3(BJ)": 13.1, "r²SCAN-D4": 13.1, "ωB97M(2)": 9.7, "CCSD(T)": 12.5}, "spread_across_methods_in_powers_of_ten": 3.5, "at the cap that kT/h sets": ["ωB97M-V", "PBE0-D3(BJ)", "r²SCAN-D4"]}}, "species": [{"species": "Fe(CO)4(OH2)", "name": "aquatetracarbonyliron", "formula": "C4H2FeO5", "spin": "singlet", "spins_tried": ["singlet", "triplet"], "starts_relaxed": {"by the learned potential": 29, "by DFT, until clearly higher": 4}, "in_PBE0-D3(BJ)": {"bonds_to_the_centre": [{"ligand": "CO", "count": 3, "distances_Å": {"Fe–C": 1.796}, "bond_order": 0.79, "relaxed_force_constant_N_per_m": 263, "ligand's_intrinsic_charge_e": -0.2}, {"ligand": "CO", "count": 1, "distances_Å": {"Fe–C": 1.748}, "bond_order": 0.96, "relaxed_force_constant_N_per_m": 336, "ligand's_intrinsic_charge_e": -0.09}, {"ligand": "OH2", "count": 1, "distances_Å": {"Fe–O": 2.102}, "bond_order": 0.22, "relaxed_force_constant_N_per_m": 95, "ligand's_intrinsic_charge_e": 0.15}], "angles_degrees": {"C–Fe–C": [89, 90, 117, 121], "C–Fe–O": [90, 91, 180]}, "centre's_charge_e": {"intrinsic": 0.56, "Bader": 0.79}, "dipole_moment_D": 4.31, "highest_filled_level_eV": -6.48, "orbital_gap_eV": 4.34, "zero_point_energy_kJ_per_mol": 157.0, "entropy_at_298_K_J_per_mol_K": 448, "strongest_harmonic_infrared_bands_[cm⁻¹,km/mol]": [[520, 138], [2062, 1467], [2074, 1370], [2091, 647], [2165, 144]], "atoms_Å": "Fe 0.000 0.000 0.000; C 1.770 -0.181 0.244; O 2.897 -0.315 0.367; C 0.146 -0.686 -1.601; O 0.240 -1.132 -2.646; C -0.698 1.486 -0.719; O -1.141 2.423 -1.203; C -1.039 -1.376 0.500; O -1.693 -2.268 0.786; O -0.172 0.820 1.927; H -1.088 1.032 2.123; H 0.314 1.646 1.987"}}, {"species": "Fe(CO)4", "name": "tetracarbonyliron", "formula": "C4FeO4", "spin": "triplet", "⟨S²⟩_in_ωB97M-V": 2.028, "spins_tried": ["singlet", "triplet"], "electronic_energies_of_other_low_spins_over_this_one_kJ_per_mol": {"singlet": {"ωB97M-V": 43.4, "PBE0-D3(BJ)": 39.7, "r²SCAN-D4": 29.1, "ωB97M(2)": -34.8}}, "starts_relaxed": {"by the learned potential": 34, "by DFT, until clearly higher": 4}, "in_PBE0-D3(BJ)": {"bonds_to_the_centre": [{"ligand": "CO", "count": 2, "distances_Å": {"Fe–C": 1.818}, "bond_order": 0.77, "relaxed_force_constant_N_per_m": 229, "ligand's_intrinsic_charge_e": -0.17}, {"ligand": "CO", "count": 2, "distances_Å": {"Fe–C": 1.844}, "bond_order": 0.74, "relaxed_force_constant_N_per_m": 212, "ligand's_intrinsic_charge_e": -0.13}], "angles_degrees": {"C–Fe–C": [97, 99, 151]}, "centre's_charge_e": {"intrinsic": 0.59, "Bader": 0.76}, "centre's_intrinsic_spin_population": 1.63, "dipole_moment_D": 1.11, "highest_filled_level_eV": -6.86, "orbital_gap_eV": 3.75, "zero_point_energy_kJ_per_mol": 85.5, "entropy_at_298_K_J_per_mol_K": 413, "strongest_harmonic_infrared_bands_[cm⁻¹,km/mol]": [[439, 44], [526, 64], [559, 83], [2094, 1078], [2106, 2734]], "atoms_Å": "Fe 0.000 0.000 0.000; C 0.174 -1.719 -0.566; O 0.274 -2.796 -0.920; C -1.809 0.006 0.181; O -2.941 0.002 0.293; C 0.143 0.866 -1.621; O 0.186 1.359 -2.643; C 0.480 -0.215 1.768; O 0.734 -0.396 2.859"}}, {"species": "H2O", "name": "water", "formula": "H2O", "smiles": "O", "spin": "singlet"}], "notes_on_the_results": {"doubts": ["ωB97M-V's reaction energy is 33 kJ/mol below CCSD(T)'s 80 (both electronic), so the main value is unsure.", "The reaction energy by ωB97M(2) lies 55 kJ/mol outside the range of ωB97M-V, PBE0-D3(BJ) and r²SCAN-D4. Either side may be wrong, as where one determinant describes a species badly.", "The methods disagree on the spin of Fe(CO)4: the singlet is lower in ωB97M(2). Every value is for the triplet.", "CCSD(T) is unsure for Fe(CO)4, whose T1 diagnostic is 0.046."]}, "run_times": ["search over shapes, conformers and spins, with the learned potential OrbMol-v2, 3 runs (3 to 12 atoms): 13 to 101 s each on 4 vCPUs (AMD EPYC).", "PBE0-D3(BJ) relaxations and vibrations, in the DFT code (12 atoms): 1,058 s on 8 vCPUs (AMD EPYC).", "single points in four functionals, with PBE0's charges and bond orders, in the DFT code (12 atoms): 219 s on 8 vCPUs (AMD EPYC).", "PBE0-D3(BJ) relaxations and vibrations, in the DFT code, 2 runs (3 to 9 atoms): 7 to 2,330 s each on 4 vCPUs (AMD EPYC).", "single points in four functionals, with PBE0's charges and bond orders, in the DFT code, 3 runs (3 to 9 atoms): 13 to 347 s each on 4 vCPUs (AMD EPYC).", "CCSD(T) in a triple-zeta basis, and MP2 in a quadruple-zeta one, in the DFT code, 2 runs (9 to 12 atoms): 560 to 1,869 s each on 16 vCPUs (AMD EPYC).", "CCSD(T) in a triple-zeta basis, and MP2 in a quadruple-zeta one, in the DFT code (3 atoms): 3 s on 4 vCPUs (AMD EPYC).", "PBE0-D3(BJ) single points of the two unrelaxed fragments, in the DFT code (9 atoms): 25 s on 4 vCPUs (AMD EPYC)."]}